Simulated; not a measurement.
{"formula": "Rb3Mg2USe6", "space_group": "C2/m", "property": "relaxed structure and formation energy", "method": {"name": "r²SCAN+rVV10", "program": "dft", "known_error": "On compounds of Pa to Cm in our tests, with or without rVV10, it missed over 50 measured formation enthalpies by 0.07 to 0.08 eV per atom and 147 volumes by 2.2% on average. Its competing phases and elements may have used any of our builds. Put on one zero, their energies agreed within 0.13 meV per atom in nine of ten, but about one magnetic run in fifty ended in another state."}, "notes": ["A learned potential took the relaxation's first steps, and DFT finished it. No distortion of lower symmetry was looked for, except any that an order of spins or orbitals brings, so the crystal may be unstable against one.", "The values with spin–orbit coupling rest on a further run, with no atom moved and the spins started along c. All the others leave it out. With Pa to Cm we haven't tested the coupling's effect on the formation energy against measurement, and it can differ much between functionals and between programs.", "The hull is built from a list of measured and predicted phases of these elements, in the same method. Most of those were relaxed by a learned potential and then loosely by DFT, which in a few left the potential's cell as it was.", "In our tests the cohesive energies of Th to Cm missed by up to 1 eV per atom.", "A label such as Rb1 counts that element's sites, in the structure's order.", "The formation energy is relative to bcc Rb, hcp Mg, α-U and trigonal Se.", "Our list of phases has no other structure of this formula, so none was compared.", "A partly filled 5f shell has several states in r²SCAN, and a calculation can end in one that is up to 0.1 eV per atom above the lowest, with another gap and another ranking of the magnetic orders.", "The moments on uranium are the spins alone, without the orbital moment, which opposes the spin and is usually as large or larger. The real moments on uranium, and their order, may be quite different, or they may vanish.", "Uranium has no stable isotope, so this crystal is radioactive.", "Its gap is called direct or indirect in the zone of the magnetic cell, which is twice as large as the crystal's primitive cell and folds its bands. r²SCAN puts the filled 5f levels of uranium too high and the empty ones too low, so the real gap may be much wider than r²SCAN's.", "With spin–orbit coupling a gap in r²SCAN+rVV10 is usually too narrow, so it needn't be nearer the real one than the gap without.", "r²SCAN+rVV10 can choose the wrong magnetic order, or give one to a crystal that really has none."], "caution": "Some of these results are doubtful; see the notes after them.", "structure": {"cell": {"a": 7.037, "b": 12.195, "c": 8.222, "beta": 106.53}, "sites": [["Rb", "2a", 0, 0, 0], ["Rb", "4g", 0, 0.3306, 0], ["Mg", "4h", 0, 0.1664, 0.5], ["U", "2d", 0, 0.5, 0.5], ["Se", "4i", 0.2328, 0, 0.6913], ["Se", "8j", 0.2291, 0.3344, 0.69]], "relaxed_in": "r²SCAN+rVV10", "before_relaxation": {"source": "a calculated one from the Alexandria database", "space_group": "C2/m", "cell": {"a": 7.135, "b": 12.368, "c": 8.309, "beta": 106.6}, "sites": [["Rb", "2a", 0, 0, 0], ["Rb", "4g", 0, 0.3308, 0], ["Mg", "4h", 0, 0.1662, 0.5], ["U", "2d", 0, 0.5, 0.5], ["Se", "4i", 0.2337, 0, 0.6894], ["Se", "8j", 0.2278, 0.3351, 0.6883]]}}, "values": {"formation_energy_eV_per_atom": -1.481, "energy_above_hull_meV_per_atom": 0, "cohesive_energy_eV_per_atom": 3.84, "band_gap_eV": 1.47, "gap_is_direct": true, "least_direct_gap_eV": 1.47, "density_g_per_cm3": 4.99, "volume_Å3_per_atom": 28.19, "magnetic_order": "antiferromagnetic", "kind_of_order_is_decided_in_this_method": true, "net_moment_μB_per_formula_unit": 0.0, "formation_energy_with_spin_orbit_eV_per_atom": -1.49, "band_gap_with_spin_orbit_eV": 1.26, "dimensions_of_bonding": 3, "is_polar": false, "nearest_neighbours_Å": {"U–Se": 2.77, "Mg–Se": 2.79, "Rb–Se": 3.38}, "neighbours": {"Rb1": "6 Se (4 at 3.38 and 2 at 3.39 Å)", "Rb2": "6 Se (4 at 3.38 and 2 at 3.40 Å)", "Mg": "6 Se at 2.79 Å [MgSe₆ octahedron, angles 86 to 94°]", "U": "6 Se at 2.77 Å [USe₆ octahedron, angles 86 to 94°]", "Se1": "1 U at 2.77 Å, 2 Mg at 2.79 Å and 3 Rb (1 at 3.39 and 2 at 3.40 Å)", "Se2": "1 U at 2.77 Å, 2 Mg at 2.79 Å and 3 Rb at 3.38 Å"}, "lowest_mixture_of_other_formulas": [{"formula": "Rb3USe4", "space_group": "P2/c", "share_of_atoms": 0.667, "formation_energy_eV_per_atom": -1.481, "structure_is_from": "Alexandria"}, {"formula": "MgSe", "space_group": "Fm-3m", "share_of_atoms": 0.333, "formation_energy_eV_per_atom": -1.473, "structure_is_from": "the Materials Project"}], "energy_above_that_mixture_meV_per_atom": -3}, "notes_on_the_results": {"notes": ["Through its 6 Se, Mg shares edges with 3 Mg and 3 U. Through its 6 Se, U shares edges with 6 Mg. That count leaves out Rb.", "Its band edges weren't searched for again with spin–orbit coupling, so its gap with that may be too wide."]}, "run_times": {"relaxation_and_ground_state": ["The learned potential PET-OMat, first guess at the structure, which DFT may not use (12 atoms): 14 s on 4 vCPUs (AMD EPYC).", "r²SCAN+rVV10 single point, 7 runs (12 atoms): from 9 s (30 k-points, light settings) to 34 s (30 k-points, spin-polarised) on 4 vCPUs (Intel Xeon), summing to 2.5 min.", "r²SCAN+rVV10 single point, 8 runs (spin-polarised): from 7 s (24 atoms, 15 k-points, light settings) to 61 s (24 atoms, 72 k-points) on 16 vCPUs, summing to 2.8 min.", "r²SCAN+rVV10 relaxation (12 atoms, 30 k-points, spin-polarised, 6 steps): 84 s on 16 vCPUs (Intel Xeon).", "r²SCAN+rVV10 single point with band energies, 3 runs (24 atoms, spin-polarised): from 30 s (12 k-points, bands at 13 k-points) to 2.2 min (72 k-points, bands at 78 k-points) on 16 vCPUs (Intel Xeon), summing to 4.7 min.", "r²SCAN+rVV10+SOC single point with band energies (24 atoms, 12 k-points, bands at 13 k-points): 79 s on 16 vCPUs (Intel Xeon).", "Together these used 2.9 vCPU-hours."]}}